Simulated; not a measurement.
{"formula": "LaPd2As2", "space_group": "I4/mmm", "property": "relaxed structure and ground state", "method": {"name": "r²SCAN", "program": "VASP 6.6.1", "in_general": "The crystal is relaxed with density functional theory in VASP, a plane-wave PAW code, using r²SCAN, a meta-GGA functional, with spin. DFT starts from a learned potential's guess (PET-MAD or PET-OMat) where that lies near the starting structure, and from the starting structure too where the guess goes far. A few collinear magnetic orders are tried wherever a moment survives, and the relaxation keeps the starting symmetry unless such an order lowers it. All this is at 0 K, for perfectly ordered crystals, without zero-point energy, spin–orbit coupling, a Hubbard U or long-range dispersion forces. VASP gives the energies, forces and stresses, and our own optimiser moves the atoms and the cell, with the stress corrected for the finite cutoff."}, "values": {"volume_Å3_per_atom": 19.55, "density_g_per_cm3": 8.52, "formation_energy_eV_per_atom": -0.996, "cohesive_energy_eV_per_atom": 4.56, "band_gap_eV": 0.0, "magnetic_order": "none"}, "structure": {"cell": {"a": 4.336, "c": 10.401}, "sites": [["La", "2a", 0, 0, 0], ["Pd", "4d", 0, 0.5, 0.25], ["As", "4e", 0, 0, 0.3793]], "relaxed_in": "r²SCAN", "starting_structure": "a calculated one from the Materials Project", "before_relaxation": {"space_group": "I4/mmm", "cell": {"a": 4.33, "c": 10.443}, "sites": [["La", "2a", 0, 0, 0], ["Pd", "4d", 0, 0.5, 0.25], ["As", "4e", 0, 0, 0.3796]]}}, "notes_on_the_results": {"notes": ["Relaxed LaPd₂As₂: space group I4/mmm, 5 atoms in the primitive cell, 19.55 Å³ per atom, 8.52 g/cm³", "Neighbours: La has 8 As at 3.31 Å and 8 Pd at 3.39 Å [2 more As at 3.94 Å]. Pd has 4 As at 2.55 Å, 4 Pd at 3.07 Å and 4 La at 3.39 Å [PdAs₄ tetrahedron, angles 106 to 116°]. As has 1 As at 2.51 Å, 4 Pd at 2.55 Å and 4 La at 3.31 Å.", "Formation energy: −0.996 eV per atom, from double hcp La (space group P6_3/mmc), fcc Pd (space group Fm-3m, ferromagnetic in r²SCAN, unlike the real metal; the moments lower it by about 10 meV per atom) and black As (space group Cmce, not its usual form).", "Magnetism: no moments. No lower state came from starting with parallel spins.", "Band gap (r²SCAN): none, so it is a metal. The density of states at the Fermi level, averaged over about 0.1 eV, is 0.30 per eV per atom."]}, "run_times": {"this_calculation": ["VASP, r²SCAN single point, 4 runs (5 atoms): from 92 s (75 k-points, spin-polarised, light settings) to 3.9 min (512 k-points) on 4 vCPUs, summing to 10 min.", "The learned potential PET-OMat, finite-difference Hessian to precondition DFT's relaxation (5 atoms): 11 s on 4 vCPUs (AMD EPYC).", "VASP, r²SCAN relaxation (5 atoms, 200 k-points, 2 steps): 3.2 min on 4 vCPUs (AMD EPYC).", "VASP, r²SCAN single point with band energies (5 atoms, 512 k-points, bands at 128 k-points): 3.3 min on 16 vCPUs (AMD EPYC).", "Together these used 1.8 vCPU-hours."]}}